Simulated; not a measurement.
{"formula": "BaSrAu2Sb2", "space_group": "P-3m1", "property": "orbital make-up of the electronic states", "method": {"name": "r²SCAN+rVV10, with Löwdin's projections of the states", "program": "our DFT code", "known_error": "In our tests on 61 crystals, our DFT code and VASP agreed within 0.05 eV on a centre and 1 point on a share nine times in ten, but another choice of orbitals often changes a share by 10 to 60% of itself, and typically moves a centre by 0.1 eV, or by 0.3 for an early metal's d and 0.7 for a metal's p."}, "notes": ["Our DFT code projects the states on free atoms' orbitals, made orthogonal by Löwdin's method, and our own script averages over energy, so counts and shares are approximate.", "A shell's centre is the mean energy of the middle 80% of its filled states, over all its element's atoms, and its marks are the means around their 10% and 90% points. Its count includes its share of the bonds, so a formally empty shell has one too.", "Energies are from the Fermi level, and states are counted down to −12 eV, or −17 for Ba 5p, Sb 5s and Sb 5p. A shell may have gaps between its marks, so its centre is a mean and needn't be a level. Weight in a distant band can pull a mark far out, and the centre too.", "Densities of states are of both spins, and are converged to about 5%, except beside narrow peaks and in dips. Those at the Fermi level are averaged over about 0.1 eV, so beside a steep edge they take in its tail.", "The rest of the states lies in shells that aren't named, such as most elements' outer s, or in no orbital, as between the atoms. Most metals' empty p shells aren't projected on, so their neighbours' counts and shares take in part of that weight.", "The empty d shells of Ba and Sr are projected on for the shares, and not for the counts.", "The d shells of Ba and Sr are wide enough to take in part of the neighbours' states, so their weight at the Fermi level can be too high.", "These states are calculated without spin–orbit coupling, which would split Au 5d, Ba 5p and Sb 5p."], "values": {"filled_shells": {"Ba 5p": {"electrons_per_atom": 6.0, "centre_eV": -14.25, "lower_mark_eV": -14.4, "upper_mark_eV": -13.8}, "Au 5d": {"electrons_per_atom": 9.8, "centre_eV": -5.16, "lower_mark_eV": -6.0, "upper_mark_eV": -4.0}, "Sb 5s": {"electrons_per_atom": 1.7, "centre_eV": -9.9, "lower_mark_eV": -10.6, "upper_mark_eV": -5.1}, "Sb 5p": {"electrons_per_atom": 4.4, "centre_eV": -2.99, "lower_mark_eV": -6.1, "upper_mark_eV": -1.3}}, "states_at_the_fermi_level_per_eV_per_atom": 0.031, "mean_states_per_eV_per_atom_in_ranges_from_the_fermi_level": {"−1.5 to 0 eV": 0.23, "−0.3 to 0 eV": 0.03, "0 to 0.3 eV": 0.082, "0 to 1.5 eV": 0.46}, "shares_at_the_fermi_level_percent": {"Sb 5p": 48, "Au 5d": 12, "Ba 5d": 9, "Sb 5s": 7, "Sr 4d": 6, "the rest": 19}, "states_at_the_fermi_level_per_eV_per_atom_of_its_element": {"Ba 5d": 0.016, "Sr 4d": 0.011, "Au 5d": 0.011, "Sb 5s": 0.006, "Sb 5p": 0.044}}, "structure": {"cell": {"a": 4.737, "c": 8.975}, "sites": [["Ba", "1a", 0, 0, 0], ["Sr", "1b", 0, 0, 0.5], ["Au", "2d", "1/3", "2/3", 0.269], ["Sb", "2d", "1/3", "2/3", 0.7423]], "relaxed_in": "r²SCAN+rVV10", "starting_structure": "a calculated one from the Open Quantum Materials Database"}, "ground_state": {"method": "r²SCAN+rVV10", "program": "our DFT code", "energy_above_hull_meV_per_atom": 0, "magnetic_order": "none"}, "notes_on_the_results": {"notes": ["Within 1.5 eV of the Fermi level the density of states, per eV and atom and averaged over about 0.1 eV, is highest (1.21) at the lower end of that range. Within 1.5 eV of the Fermi level it is lowest (0.016) at +0.05 eV."]}, "run_times": {"this_property": ["Our DFT code, r²SCAN+rVV10 single point with density of states, 2 runs (6 atoms, 324 k-points, 2,048-point k-mesh for the density of states): 15 to 20 s each on 16 vCPUs (AMD EPYC).", "Of these, the runs added for the analysis of the shells (methods run: r²SCAN+rVV10) used 4.0 vCPU-minutes.", "Of these, the runs added for the analysis of the Fermi level (methods run: r²SCAN+rVV10) used 5.3 vCPU-minutes.", "A calculation may also rest on runs that weren't added for it."]}}